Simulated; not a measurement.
{"formula": "Sc6MnP2", "space_group": "P-62m", "property": "magnetic ground state among collinear orders", "method": {"name": "r²SCAN", "program": "dft", "known_error": "On metals of V to Ni other than oxides and halides in our tests, it told rightly whether a magnet has a net moment or is an antiferromagnet in 82 of 96, made strong magnets' net moments 14% too large on average, and gave moments to 13 of 22 that have no magnetic order. Its competing phases and elements may have used any of our builds. Put on one zero, their energies agreed within 0.13 meV per atom in nine of ten, but about one magnetic run in fifty ended in another state."}, "notes": ["The moments are spins alone, and a site's is that within a sphere whose radius is about 0.4 of its atom's shortest bond.", "A label such as Sc1 counts that element's sites, in the structure's order.", "The polarisation is averaged over about 0.1 eV.", "Moments that are too large can reverse the polarisation's sign, as they do in iron.", "In our tests r²SCAN made most magnetic metals' net moments too large, a few by over half. A weak moment can be several times too large, and even a large one may not be real."], "caution": "Some of these results are doubtful; see the notes after them.", "structure": {"cell": {"a": 7.148, "c": 3.98}, "sites": [["Sc", "3f", 0.4143, 0, 0], ["Sc", "3g", 0.7494, 0, 0.5], ["Mn", "1a", 0, 0, 0], ["P", "2d", "1/3", "2/3", 0.5]], "relaxed_in": "r²SCAN", "starting_structure": "a calculated one from the Open Quantum Materials Database"}, "values": {"magnetic_order": "ferrimagnetic", "kind_of_order_is_decided_in_this_method": true, "net_moment_μB_per_formula_unit": 1.51, "magnetisation_T": 0.1, "site_moments_μB": {"Sc1": 0.47, "Sc2": 0.41, "Mn": -3.2}, "spin_polarisation_at_fermi_level_percent": 45, "list_of_orders": [{"order": "parallel spins on Mn", "energy_meV_per_magnetic_atom": 0}, {"order": "spins opposed in none of the Mn–Mn pairs at 3.98 Å and 1/3 at 7.15 Å", "energy_meV_per_magnetic_atom": 62}, {"order": "spins opposed in none of the Mn–Mn pairs at 3.98 Å and 2/3 at 7.15 Å", "energy_meV_per_magnetic_atom": 117}, {"order": "spins opposed in all of the Mn–Mn pairs at 3.98 Å and none at 7.15 Å", "energy_meV_per_magnetic_atom": 192}]}, "ground_state": {"method": "r²SCAN", "program": "dft", "energy_above_hull_meV_per_atom": 22}, "notes_on_the_results": {"notes": ["By their coarse meshes of k-points, the list's energies can be several meV off.", "The largest moments, on Mn, are outweighed by an opposed spin that is spread over the other atoms and between them.", "This is the lowest state found from six collinear starts. The list's distances and energies, per Mn, are from rougher runs with fewer k-points, on the structure relaxed from parallel spins. With the two compared states relaxed and with the full k-points, the best other state of short period whose large spins aren't parallel (spins opposed in none of the pairs at 3.98 Å and 2/3 at 7.15 Å) lies 111 meV per Mn higher. An order that turns over less often, as with two layers up and two down, or unevenly, as with one spin in four, lies closer to parallel spins, at +60 meV per Mn with the full k-points, but isn't counted as the best other state. The list leaves out further states, from +234 up."]}}